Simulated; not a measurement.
{"reaction": "TiF(OH)3 → Ti(OH)3 + F", "what": "Loss of F from fluorotrihydroxotitanium as a radical, in the gas", "ligands": {"OH": "hydroxo"}, "about": "Each species is calculated as one uncharged molecule in vacuum, in its lowest form found, whatever its form in a real solid, liquid or vapour. Molecules are chosen to fill series, and some have never been made.", "series": ["Loss of F from MF(OH)3 as a radical, in the gas", "Loss of X from Ti(OH)3X as a radical, in the gas", "Loss of F from TiFZ3 as a radical, in the gas", "Loss of F from TiFₙ(OH)₄₋ₙ as a radical, in the gas"], "method": {"program": "The DFT code, in Gaussian basis sets, with all electrons and scalar relativity (X2C).", "structures": "Shapes, conformers and spins were searched with the learned potential OrbMol-v2. The lowest few of each spin were then relaxed in PBE0-D3(BJ), which also gave the harmonic vibrations. That used x2c-TZVPPall on C and H, and the energies' basis on other atoms.", "energies": "Single points on those structures, each with a search for lower electronic states, in x2c-TZVPPall (quadruple zeta from K on) with added diffuse functions, and with no counterpoise correction. Open shells are unrestricted, and so is a singlet where that lowers it. Each species has the spin that is lowest in ωB97M-V, which is the main method. ωB97M(2) is a double hybrid. Its second-order term can fail badly for a partly filled d shell, above all in the first row.", "CCSD(T)": "On restricted Hartree–Fock orbitals, in x2c-TZVPPall, plus MP2's change on going to x2c-QZVPPall with added diffuse functions. Hf to Hg instead have cc-pwCVTZ-PP and cc-pwCVQZ-PP, with core potentials. The valence is correlated, with any shells just under it, and the rest is frozen. It isn't extrapolated to a complete basis.", "thermal_terms": "An ideal gas at 1 bar, of rigid rotors with PBE0-D3(BJ)'s unscaled harmonic vibrations. The entropy of modes under about 100 cm⁻¹ is damped by Grimme's formula. Only one conformer counts, so entropies and free energies of floppy molecules are rough. All the methods share these terms, and the spin–orbit shift.", "charges_and_bond_orders": "Intrinsic charges and spin populations come from the DFT code's own form of intrinsic atomic orbitals, and bond orders are Wiberg–Mayer indices in similar orbitals.", "spin_orbit_coupling": "Only degenerate radicals' first-order lowering is counted, from their PBE0 orbitals, or for a free atom from the DFT code's built-in PBE atom."}, "check_against_measurements": "On 30 measured transition metals' bond enthalpies (nearly all to F, Cl or methyl, and none of them to Zr or Hf), ωB97M-V is off by a mean of 18 kJ/mol (4.8%), and passes the marks that were set beforehand. Its changes between like molecules are 23% off, and 47 of the 49 clear ones have the right sign. The other methods' mean errors are PBE0-D3(BJ) 3.7%, r²SCAN-D4 6.2%, ωB97M(2) 5.3%, CCSD(T) 3.8% on 25. CCSD(T)'s leaves out 1 case with a free Cu atom or opposed spins, withheld by a rule made after this check showed that such values can be far off.", "check_of_the_search": "Of 139 random reactions that were searched again, with 2.5 times the effort and other random starts, 0 of 263 species and 2 of 32 saddles came out over 4 kJ/mol lower. The largest fall in a barrier was 41 kJ/mol (13%). The reaction enthalpies moved by a mean of 0.1 kJ/mol (0.04%). That leaves out 1 whose repeat hadn't ended.", "products_less_reactants": {"enthalpy_at_298_K_kJ_per_mol": {"ωB97M-V": 549.0, "PBE0-D3(BJ)": 550.7, "r²SCAN-D4": 587.1, "ωB97M(2)": 558.5, "CCSD(T)": 560.3}, "agreement": "The 5 values agree on its sign. They span 38 kJ/mol, or 7% of ωB97M-V's.", "its_parts_kJ_per_mol": {"ωB97M-V electronic energy": 554.9, "spin–orbit shift": -1.7, "PBE0-D3(BJ) zero-point energy": -8.6, "heating to 298 K": 4.4}, "PBE0-D3(BJ)_entropy_at_298_K_J_per_mol_K": 141, "ωB97M-V_Gibbs_energy_at_1_bar_kJ_per_mol": {"298 K": 507, "500 K": 479, "700 K": 450}, "D3(BJ)_dispersion's_part_of_PBE0's_value_kJ_per_mol": 2.7}, "the_broken_bond_in_PBE0-D3(BJ)": {"ligand": "F", "distances_Å": {"Ti–F": 1.77}, "bond_order": 0.81, "relaxed_force_constant_N_per_m": 413, "ligand's_intrinsic_charge_e": -0.5, "ligand's_Bader_charge_e": -0.67, "electronic_energy_to_part_the_unrelaxed_fragments_kJ_per_mol": 594, "their_relaxation_afterwards_kJ_per_mol": {"the rest": -37, "the ligand": 0}}, "ceilings_on_the_rate": {"method": "A rough ceiling, as no path was searched: the equilibrium constant, times the rate at which the two products would rejoin if every collision of hard spheres 5 Å across did so, and at most kT/h. A barrier to rejoining, a change of spin or the need to line up makes the real rate lower, perhaps by powers of ten. It's the forward rate alone, in the high-pressure limit, so a small molecule at a reactor's pressure can be far slower, and a surface far faster. The rates aren't checked against measurements, and an error of 10 kJ/mol changes one 8-fold at 300 °C. The methods share their entropies, whose error can be tenfold too, and isn't in the spread.", "200 °C": {"log10_of_the_rate_per_s": {"ωB97M-V": -43.3, "PBE0-D3(BJ)": -43.5, "r²SCAN-D4": -47.5, "ωB97M(2)": -44.3, "CCSD(T)": -44.5}, "spread_across_methods_in_powers_of_ten": 4.2, "in_ωB97M-V": {"set_by": "the products' parting", "ΔH_kJ_per_mol": 550, "log10_of_the_prefactor_of_exp(−ΔH/RT)_per_s": 17.4}}, "300 °C": {"log10_of_the_rate_per_s": {"ωB97M-V": -32.7, "PBE0-D3(BJ)": -32.9, "r²SCAN-D4": -36.2, "ωB97M(2)": -33.6, "CCSD(T)": -33.8}, "spread_across_methods_in_powers_of_ten": 3.5, "in_ωB97M-V": {"set_by": "the products' parting", "ΔH_kJ_per_mol": 550, "log10_of_the_prefactor_of_exp(−ΔH/RT)_per_s": 17.4}}, "400 °C": {"log10_of_the_rate_per_s": {"ωB97M-V": -25.3, "PBE0-D3(BJ)": -25.5, "r²SCAN-D4": -28.3, "ωB97M(2)": -26.1, "CCSD(T)": -26.2}, "spread_across_methods_in_powers_of_ten": 3.0, "in_ωB97M-V": {"set_by": "the products' parting", "ΔH_kJ_per_mol": 550, "log10_of_the_prefactor_of_exp(−ΔH/RT)_per_s": 17.4}}}, "species": [{"species": "TiF(OH)3", "name": "fluorotrihydroxotitanium", "formula": "H3FO3Ti", "spin": "singlet", "starts_relaxed": {"by the learned potential": 32, "by DFT, until clearly higher": 4}, "in_PBE0-D3(BJ)": {"bonds_to_the_centre": [{"ligand": "F", "count": 1, "distances_Å": {"Ti–F": 1.77}, "bond_order": 0.81, "relaxed_force_constant_N_per_m": 413, "ligand's_intrinsic_charge_e": -0.5}, {"ligand": "OH", "count": 3, "distances_Å": {"Ti–O": 1.79}, "bond_order": 1.02, "relaxed_force_constant_N_per_m": 375, "ligand's_intrinsic_charge_e": -0.38}], "angles_degrees": {"F–Ti–O": [109], "O–Ti–O": [110]}, "centre's_charge_e": {"intrinsic": 1.63, "Bader": 2.39}, "dipole_moment_D": 3.5, "highest_filled_level_eV": -9.6, "orbital_gap_eV": 8.08, "zero_point_energy_kJ_per_mol": 107.5, "entropy_at_298_K_J_per_mol_K": 358, "strongest_harmonic_infrared_bands_[cm⁻¹,km/mol]": [[248, 94], [289, 161], [454, 444], [787, 746], [3945, 578]], "atoms_Å": "Ti 0.000 0.000 0.000; F 0.582 -0.374 1.629; O -1.768 0.269 0.054; H -2.495 -0.181 -0.376; O 0.814 1.478 -0.598; H 0.471 2.330 -0.864; O 0.370 -1.370 -1.092; H 0.897 -1.418 -1.888"}}, {"species": "Ti(OH)3", "name": "trihydroxotitanium", "formula": "H3O3Ti", "spin": "doublet", "⟨S²⟩_in_ωB97M-V": 0.752, "starts_relaxed": {"by the learned potential": 32, "by DFT, until clearly higher": 5}, "in_PBE0-D3(BJ)": {"bonds_to_the_centre": [{"ligand": "OH", "count": 3, "distances_Å": {"Ti–O": 1.805}, "bond_order": 0.97, "relaxed_force_constant_N_per_m": 327, "ligand's_intrinsic_charge_e": -0.44}], "angles_degrees": {"O–Ti–O": [120]}, "centre's_charge_e": {"intrinsic": 1.33, "Bader": 1.96}, "centre's_intrinsic_spin_population": 1.06, "dipole_moment_D": 0.0, "highest_filled_level_eV": -5.59, "orbital_gap_eV": 4.48, "zero_point_energy_kJ_per_mol": 99.0, "entropy_at_298_K_J_per_mol_K": 341, "strongest_harmonic_infrared_bands_[cm⁻¹,km/mol]": [[166, 58], [309, 401], [364, 291], [780, 557], [3991, 558]], "atoms_Å": "Ti 0.000 0.000 0.000; O 1.693 -0.180 -0.600; H 2.477 -0.719 -0.643; O -0.939 1.493 -0.384; H -0.957 2.343 -0.814; O -0.753 -1.312 0.984; H -1.520 -1.622 1.456"}}, {"species": "F", "name": "fluorine atom", "formula": "F", "smiles": "[F]", "spin": "doublet", "⟨S²⟩_in_ωB97M-V": 0.752}], "run_times": ["search over shapes, conformers and spins, with the learned potential OrbMol-v2, 2 runs (7 to 8 atoms): 38 to 47 s each on 4 vCPUs (AMD EPYC).", "PBE0-D3(BJ) relaxations and vibrations, in the DFT code, 3 runs (1 to 8 atoms): 4 to 514 s each on 4 vCPUs (AMD EPYC).", "single points in four functionals, with PBE0's charges and bond orders, in the DFT code, 3 runs (1 to 8 atoms): 3 to 103 s each on 4 vCPUs (AMD EPYC).", "CCSD(T) in a triple-zeta basis, and MP2 in a quadruple-zeta one, in the DFT code, 2 runs (7 to 8 atoms): 54 to 132 s each on 8 vCPUs (AMD EPYC).", "CCSD(T) in a triple-zeta basis, and MP2 in a quadruple-zeta one, in the DFT code (1 atoms): 4 s on 4 vCPUs (AMD EPYC).", "PBE0-D3(BJ) single points of the two unrelaxed fragments, in the DFT code (7 atoms): 12 s on 4 vCPUs (AMD EPYC)."]}